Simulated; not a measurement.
{"formula": "Hf9Mo4B", "space_group": "P6_3/mmc", "property": "orbital make-up of the electronic states", "method": {"name": "r²SCAN, with Löwdin's projections of the states", "program": "our DFT code", "known_error": "In our tests on 61 crystals, our DFT code and VASP agreed within 0.05 eV on a centre and 1 point on a share nine times in ten, but another choice of orbitals often changes a share by 10 to 60% of itself, and typically moves a centre by 0.1 eV, or by 0.3 for an early metal's d and 0.7 for a metal's p."}, "notes": ["Our DFT code projects the states on free atoms' orbitals, made orthogonal by Löwdin's method, and our own script averages over energy, so counts and shares are approximate.", "A shell's centre is the mean energy of the middle 80% of its filled states, over all its element's atoms, and its marks are the means around their 10% and 90% points. Its count includes its share of the bonds, so a formally empty shell has one too.", "Energies are from the Fermi level, and states are counted down to −17 eV. A shell may have gaps between its marks, so its centre is a mean and needn't be a level. Weight in a distant band can pull a mark far out, and the centre too.", "Densities of states are of both spins, and are converged to about 5%, except beside narrow peaks and in dips. Those at the Fermi level are averaged over about 0.1 eV, so beside a steep edge they take in its tail.", "The rest of the states lies in shells that aren't named, such as most elements' outer s, or in no orbital, as between the atoms. Most metals' empty p shells aren't projected on, so their neighbours' counts and shares take in part of that weight.", "These states are calculated without spin–orbit coupling, which would split Hf 5d."], "values": {"filled_shells": {"Hf 5d": {"electrons_per_atom": 2.9, "centre_eV": -1.82, "lower_mark_eV": -4.0, "upper_mark_eV": -0.5}, "Mo 4d": {"electrons_per_atom": 5.3, "centre_eV": -2.15, "lower_mark_eV": -3.9, "upper_mark_eV": -0.7}, "B 2p": {"electrons_per_atom": 2.8, "centre_eV": -2.47, "lower_mark_eV": -4.7, "upper_mark_eV": -0.8}}, "states_at_the_fermi_level_per_eV_per_atom": 0.57, "mean_states_per_eV_per_atom_in_ranges_from_the_fermi_level": {"−1.5 to 0 eV": 1.04, "−0.3 to 0 eV": 0.7, "0 to 0.3 eV": 0.61, "0 to 1.5 eV": 0.92}, "shares_at_the_fermi_level_percent": {"Hf 5d": 57, "Mo 4d": 26, "B 2p": 4, "the rest": 14}, "states_at_the_fermi_level_per_eV_per_atom_of_its_element": {"Hf 5d": 0.51, "Mo 4d": 0.52, "B 2p": 0.3}}, "structure": {"cell": {"a": 8.541, "c": 8.476}, "sites": [["Hf", "6h", 0.5404, 0.0808, 0.25], ["Hf", "12k", 0.2037, 0.4074, 0.0551], ["Mo", "2a", 0, 0, 0], ["Mo", "6h", 0.8895, 0.779, 0.25], ["B", "2c", "1/3", "2/3", 0.25]], "relaxed_in": "r²SCAN", "starting_structure": "a measured one from the Crystallography Open Database"}, "ground_state": {"method": "r²SCAN", "program": "our DFT code", "energy_above_hull_meV_per_atom": 0, "magnetic_order": "none"}, "notes_on_the_results": {"notes": ["Within 1.5 eV of the Fermi level the density of states, per eV and atom and averaged over about 0.1 eV, is highest (1.56) at −1.45 eV. It stays above half of that from −2.28 to −0.48 eV, which reaches beyond those 1.5 eV. Within 1.5 eV of the Fermi level it is lowest (0.57) at the Fermi level."]}, "run_times": {"this_property": ["Our DFT code, r²SCAN single point with density of states (28 atoms, 5×5×5 k-mesh, 648-point k-mesh for the density of states): 1.8 min on 16 vCPUs (AMD EPYC)."]}}